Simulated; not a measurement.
{"formula": "La6Pd13Zn4", "space_group": "Im-3m", "property": "vacancy", "of": {"defect": "La vacancy", "charge": 0}, "method": {"name": "r²SCAN supercell, relaxed in a fixed cell", "program": "dft", "known_error": "In 25 pure metals the vacancy's energy was 0.3 eV from the measured one on average and up to 1.1 eV off; no alloy or metallic compound was checked, and of magnetic compounds only two oxides, whose O vacancies were 0.3 and 0.9 eV too high."}, "notes": ["It is in a supercell of 69 atoms that repeats every 9.7 Å.", "In the compound the chemical potential of La is at most its element's, and wherever it is lower, the vacancy costs less by as much."], "structure": {"cell": {"a": 9.713}, "sites": [["La", "12e", 0.3046, 0, 0], ["Pd", "2a", 0, 0, 0], ["Pd", "24h", 0, 0.3286, 0.3286], ["Zn", "8c", 0.25, 0.25, 0.25]], "relaxed_in": "r²SCAN", "starting_structure": "a calculated one from the Materials Project"}, "values": {"formation_energy_with_its_atom_put_in_its_element_eV": 3.64, "the_same_with_no_atom_moved_eV": 3.85, "element_as": "double hcp La (space group P6_3/mmc)", "change_of_net_moment_muB": 0.0}, "ground_state": {"method": "r²SCAN", "program": "dft", "energy_above_hull_meV_per_atom": 0, "magnetic_order": "none"}, "notes_on_the_results": {"notes": ["Relaxing moves the nearest atoms: 9 Pd by between 0.44 Å inwards and 0.01 Å outwards; 4 Zn by 0.05 Å inwards.", "A learned potential (PET-OMat) gave DFT its first guess, and found no other low minimum by pushing the atoms around this vacancy. From the undistorted crystal, DFT reached the same energy."]}, "run_times": {"this_property": ["The learned potential PET-OMat, relaxations of a supercell with a vacancy (68 atoms, 1 defect position): 46 s on 16 vCPUs (AMD EPYC).", "r²SCAN relaxation in a fixed cell, 3 runs (16 k-points): from 45 s (68 atoms, 5 steps) to 54 s (68 atoms, 6 steps) on 16 vCPUs (AMD EPYC), summing to 2.4 min.", "r²SCAN single point, 7 runs: from 22 s (23 atoms, 300 k-points) to 2.6 min (68 atoms, 100 k-points) on 16 vCPUs, summing to 9.0 min.", "r²SCAN single point (23 atoms, 48 k-points): 23 s on 4 vCPUs (AMD EPYC).", "Together these used 3.3 vCPU-hours.", "Its runs, timed or not, include those on the perfect crystal, but not any shared ones behind its element's energy."]}}